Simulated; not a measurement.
{"formula": "Ba2AuGa3Sn4", "space_group": "P-4m2", "property": "Bader charges", "method": {"name": "r²SCAN, with Bader's analysis of the density", "program": "our DFT code", "known_error": "In our tests on over 100 crystals, our DFT code's and VASP's mean charges of an element differed by 0.01 e in the median, and by about 0.3 e at most, in perchlorates, where our DFT code's match a calculation with all the electrons."}, "notes": ["Sites are numbered by element in the order of the structure's list, and are given only where an element's atoms differ by 0.05 e or more.", "A Bader charge is not an oxidation state: in a salt it's usually smaller, and in an alloy it also counts how the atoms share the space.", "Our own script averages the atoms' charges, and gives any maximum of the density on a bond between two like atoms of a non-metal or metalloid to those atoms.", "Electrons between the atoms, as in an electride, count as an atom's unless the density has a maximum there.", "The values leave out spin–orbit coupling.", "The remaining notes are on the crystal's structure and ground state.", "r²SCAN puts grey tin, the reference for Sn, about 0.1 eV per atom too far below white tin, the metal (against the real difference in Mehl et al., arXiv:2010.07168). So a metal's formation energy can be about 0.1 eV too high for each Sn atom, as our fit to measured intermetallics also finds, with a wide scatter. That changes its energy above the hull only where elemental Sn is a competing phase."], "values": {"mean_charges_e": {"Ba": 1.3, "Au": -0.97, "Ga": -0.23, "Sn": -0.23}, "charges_of_unlike_sites_e": {"Ga1": -0.18, "Ga2": -0.26, "Sn1": -0.32, "Sn2": -0.3, "Sn3": -0.15}, "mean_basin_volumes_Å3": {"Ba": 28.1, "Au": 28.2, "Ga": 22.8, "Sn": 29.3}}, "structure": {"cell": {"a": 5.002, "c": 10.79}, "sites": [["Ba", "2g", 0, 0.5, 0.2374], ["Au", "1a", 0, 0, 0], ["Ga", "1b", 0.5, 0.5, 0], ["Ga", "2g", 0, 0.5, 0.6258], ["Sn", "1c", 0.5, 0.5, 0.5], ["Sn", "1d", 0, 0, 0.5], ["Sn", "2g", 0, 0.5, 0.8776]], "relaxed_in": "r²SCAN", "starting_structure": "a calculated one from the Alexandria database"}, "ground_state": {"method": "r²SCAN", "program": "our DFT code", "energy_above_hull_meV_per_atom": 39, "magnetic_order": "none"}, "run_times": {"this_property": ["Our DFT code, r²SCAN single point with Bader charges (10 atoms, 384 k-points): 52 s on 4 vCPUs (AMD EPYC)."]}}